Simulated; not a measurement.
{"formula": "Ga4Sb3As", "space_group": "P-43m", "property": "point defect", "of": {"defect": "Mg on Ga's site"}, "method": {"name": "r²SCAN+rVV10 supercell at one k-point, searched from several starting structures in PBEsol, corrected for its size, and set against HSE06's band edges", "program": "VASP 6.6.1, with our DFT code for the band edges and the permittivity, and pydefect 0.10.1 for the correction", "known_error": "Twenty-four acceptors' levels were 0.26 eV from measured ones on average, and mostly too deep; formation energies were 0.5 eV off for Schottky and Frenkel pairs, nearly all in halides, and a like calculation of neutral oxygen vacancies was 0.8 eV off."}, "notes": ["Only the nearest neighbours are listed, so longer bonds may be left out.", "The remaining notes are on the crystal's structure and ground state.", "With spin–orbit coupling a gap in r²SCAN+rVV10 is usually too narrow, so it needn't be nearer the real one than the gap without."], "caution": "Some of these results are doubtful; see the notes after them.", "values": {"host_band_gap_eV": 0.47, "stable_charges": [0, -1], "transition_levels": [{"charges": "0/-1", "above_valence_band_eV": 0.02, "below_conduction_band_eV": 0.45, "kind": "shallow acceptor"}], "formation_energy_with_fermi_level_at_valence_band_top_eV": {"0": 0.88, "-1": 0.9}, "formation_energy_with_fermi_level_in_mid_gap_eV": 0.67, "growth_for_these_energies": {"favours_the_defect": "most", "chemical_potentials_from_elements_at_0_K_eV": {"Mg": -0.99, "Ga": -0.41}, "in_equilibrium_with": ["the phases into which the crystal would decompose, in its place", "elemental Sb", "solid GaSb from the Materials Project", "solid Mg₃As₂ from the Materials Project"]}}, "structure": {"cell": {"a": 5.993}, "sites": [["Ga", "4e", 0.241, 0.241, 0.241], ["Sb", "3c", 0, 0.5, 0.5], ["As", "1a", 0, 0, 0]], "relaxed_in": "r²SCAN+rVV10", "starting_structure": "an ordered model of a disordered alloy, made by putting other elements into a structure from the Materials Project or the Crystallography Open Database and relaxing it with the learned potential PET-OMat"}, "ground_state": {"method": "r²SCAN+rVV10", "program": "our DFT code", "energy_above_hull_meV_per_atom": 24, "magnetic_order": "none"}, "notes_on_the_results": {"notes": ["Charges from +1 to −1 were calculated, in a supercell of 48 atoms whose images lie 10.4 Å apart. There, at one mean-value k-point, away from Γ, VASP relaxed eight defect structures with PBEsol, and then, with r²SCAN+rVV10, the best at each charge that the defect held. A relaxation stops, often at its first step in the second functional, once it is predicted to gain under 4 meV more in the first or 8 meV in the second, and that gain is counted. One that runs out of steps may have up to 50 meV left. The size correction (after Kumagai and Oba) uses a static permittivity of 14.5, from our DFT code's perturbation theory with r²SCAN. That functional gives this crystal a direct gap of only 0.37 eV, so the permittivity is a rough one, from a coarse k-mesh that avoids the points of high symmetry.", "Aligned by the mean electrostatic potential, HSE06's valence-band top lies 0.14 eV below r²SCAN+rVV10's, and its conduction-band bottom 0.23 eV above r²SCAN+rVV10's, whose gap is 0.10 eV with the supercell's settings. Spin–orbit coupling is left out, and may narrow that gap by up to a few tenths of an eV. Unless it is said below, a deep level stays put while those edges move, so its depth changes by that edge's shift.", "The level (0/−1) is shallow: no deeper state of its hole was found by a search that began in PBEsol, and a hydrogen-like model with a calculated band mass of 0.32 free-electron masses binds it by roughly 0.021 eV.", "At a charge of −1, it has 1 As at 2.56 Å and 3 Sb at 2.72 Å, where Ga had 1 As at 2.50 Å and 3 Sb at 2.63 Å.", "These energies put the crystal 24 meV per atom above its competing phases of other formulas, which is within the functional's error, so it is taken as level with them, which narrows the chemical potentials' range or fixes them.", "With the Fermi level at the valence-band top, the formation energy is 5.03 eV at a charge of +1. By these runs that charge is never stable, and in a larger cell the defect may not keep it.", "The remaining notes are on the crystal's structure and ground state.", "In r²SCAN+rVV10, a gap as narrow as this crystal's is often half the real one, or less."]}, "run_times": {"this_property": ["Our DFT code, r²SCAN single point, 2 runs (8 atoms): 6 s (54 k-points) and 9 s (256 k-points) on 4 vCPUs (AMD EPYC).", "Our DFT code, r²SCAN single point with band energies, 4 runs (8 atoms): from 7 s (108 k-points, bands at 3 k-points) to 15 s (108 k-points, bands at 51 k-points) on 4 vCPUs (AMD EPYC), summing to 39 s.", "Our DFT code, HSE06 single point with band energies, 2 runs (8 atoms, 5×5×5 k-mesh): 58 s (bands at 3 k-points) and 59 s (bands at 1 k-point) on 16 vCPUs (AMD EPYC).", "Our DFT code, r²SCAN DFPT permittivity and Born charges with their ground state (8 atoms, 54 k-points): 1.9 min on 4 vCPUs (AMD EPYC).", "Our DFT code, r²SCAN DFPT Γ-point phonons with their ground state (8 atoms, 54 k-points): 10 min on 4 vCPUs (AMD EPYC).", "pydefect, finite-size charge corrections, 7 runs: 2 s each on 4 vCPUs (Intel Xeon), summing to 14 s.", "Its runs, timed or not, include those on the perfect crystal, and any on an element, but not those behind its hull of competing phases."]}}